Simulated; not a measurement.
{"formula": "Sr2Pt4Si3Sb", "space_group": "P-4m2", "property": "Mössbauer parameters", "of": {"nucleus": "121Sb"}, "method": {"name": "r²SCAN", "program": "dft", "known_error": "In our tests its isomer shifts missed 16 measured ones by 0.5 mm/s on average, and its quadrupole couplings missed 83 measured ones of various elements, three of them Sb's, by 10% in the median."}, "notes": ["The parameters are for atoms at rest. Velocities are for the γ ray of 37.13 keV. The coupling is eQVzz, for the ground level's tabulated quadrupole moment Q of −543 mb (Stone, IAEA, INDC(NDS)-0833, 2021).", "The isomer shift is against InSb, from the density at the nucleus by a straight line that is fitted to the measured shifts of 16 sites. In our tests that line put InSb itself at +0.47 mm/s, and not at zero. How well it ranks similar crystals hasn't been tested.", "Spin–orbit coupling is left out, which can move the gradients at and beside Pt and Sb. In our tests it moved some heavy elements' by next to nothing, and Bi's in Bi₂Se₃ by over half."], "structure": {"cell": {"a": 4.418, "c": 10.017}, "sites": [["Sr", "2g", 0, 0.5, 0.2456], ["Pt", "1a", 0, 0, 0], ["Pt", "1b", 0.5, 0.5, 0], ["Pt", "2g", 0, 0.5, 0.6406], ["Si", "1c", 0.5, 0.5, 0.5], ["Si", "2g", 0, 0.5, 0.8836], ["Sb", "1d", 0, 0, 0.5]], "relaxed_in": "r²SCAN", "starting_structure": "a calculated one from the Alexandria database"}, "values": {"sites": {"Sb": {"isomer_shift_mm_per_s": 0.93, "quadrupole_coupling_mm_per_s": 8.12, "Vzz_1e21_V_per_m2": -18.5, "asymmetry": 0, "Vzz_axis": "along c"}}}, "ground_state": {"method": "r²SCAN", "program": "dft", "energy_above_hull_meV_per_atom": 79, "magnetic_order": "none"}, "notes_on_the_results": {"notes": ["By Löwdin's projections, Sb's valence shell holds 1.50 s and 3.29 p electrons, of which the p orbital along the axis of Vzz holds 1.22 electrons, and the two across it 1.03 each on average. These counts move charge from anions to cations, so they compare only between sites with like neighbours, and to about 0.03 electron. In our tests an imbalance of under 0.2 electron followed the gradient poorly. In a few test crystals an s electron was worth about −19 mm/s of shift, and a p electron +1."]}, "run_times": {"this_property": ["r²SCAN single point with electric field gradients (10 atoms, 2,028 k-points): 27 s on 16 vCPUs (AMD EPYC).", "r²SCAN single point with electric field gradients (10 atoms, 968 k-points): 41 s on 4 vCPUs (AMD EPYC).", "r²SCAN single point (10 atoms, 432 k-points): 36 s on 4 vCPUs (AMD EPYC).", "Together these used 12 vCPU-minutes."]}}